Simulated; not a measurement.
{"formula": "Ba3NiNb2O9", "space_group": "P-3m1", "property": "surface energy and band edges", "of": {"face": "(0 1 -1 2)", "termination": "half a plane of O, with Ba at 0.47 Å beneath it as cut"}, "method": {"name": "r²SCAN+U (U = 2.4 eV on Ni) on a slab, with HSE06 for the band edges that are marked so", "program": "dft", "known_error": "Magnets with a gap are untested, and on ten faces of other crystals ionisation energies were on average 0.8 eV too low in r²SCAN and 0.4 eV off in HSE06, and up to 1.7 and 1.1 too low. No slab in those tests had a U."}, "notes": ["The slab was started in the crystal's magnetic order, and no other was tried at the face.", "The moments are sizes, for each element's outermost atoms, however deep those lie. Each is within a sphere whose radius is about 0.4 of its atom's shortest bond, so a change in that bond at the face changes the value by that alone.", "The cut leaves half of one plane on each side, and a face that ends in a whole plane can have very different values.", "The cut breaks 25.5 Ba–O (2.87 to 2.90 Å), 5.7 Nb–O (2.09 Å) and 2.8 Ni–O (2.11 Å) bonds per nm², for the two new faces together.", "With a U, the d or f electrons at a face may have several states, and no other was sought.", "The slab is bare and stoichiometric. A learned potential (PET-OMat) chose its cut and starting positions, from which r²SCAN+U relaxed it, with its middle held. A reconstruction may have been missed.", "The remaining notes are on the crystal's structure and ground state.", "In our tests on oxides of divalent Mn or Ni, the gap in r²SCAN with a U was mostly too narrow, by up to 1.8 eV.", "r²SCAN+U can choose the wrong magnetic order, or give one to a crystal that really has none."], "caution": "Some of these results are doubtful; see the notes after them.", "structure": {"cell": {"a": 5.767, "c": 7.084}, "sites": [["Ba", "1a", 0, 0, 0], ["Ba", "2d", "1/3", "2/3", 0.3357], ["Ni", "1b", 0, 0, 0.5], ["Nb", "2d", "1/3", "2/3", 0.8214], ["O", "3e", 0.5, 0, 0], ["O", "6i", 0.1713, 0.8287, 0.6741]], "relaxed_in": "r²SCAN+U (U = 2.4 eV on Ni)", "starting_structure": "a calculated one from the Open Quantum Materials Database", "slab": {"atoms": 90, "thickness_A": 17.3, "surface_cell": {"a": 5.77, "b": 12.25, "gamma": 90.0}}}, "values": {"surface_energy_J_per_m2": 0.96, "ionisation_energy_eV": 5.63, "electron_affinity_eV": 2.28, "ionisation_energy_hse06_eV": 6.32, "electron_affinity_hse06_eV": 2.0, "gap_at_face_eV": 3.35, "tensile_surface_stress_averaged_over_directions_N_per_m": 0.8, "outer_atoms_move_out_from_slab_middle_A": {"O": 0.39}, "moment_within_spheres_of_topmost_atoms_μB": {"Ni": 1.68}, "their_moment_within_spheres_in_the_crystal_μB": {"Ni": 1.73}}, "ground_state": {"method": "r²SCAN+U", "program": "dft", "energy_above_hull_meV_per_atom": 0, "magnetic_order": "antiferromagnetic"}, "notes_on_the_results": {"notes": ["Relaxing moves O atoms by up to 1.5 Å, so the values are of a face that has rearranged, and may no longer end as it was cut."]}, "run_times": {"this_property": ["The learned potential PET-OMat, first guess at the structure, which DFT may not use (30 atoms): 11 s on 4 vCPUs (AMD EPYC).", "The learned potential PET-OMat, screening and relaxations of candidate slabs, 4 runs: from 73 s (at most 96 atoms, 1 face) to 4.8 min (at most 96 atoms, 8 faces) on 16 vCPUs, summing to 13 min.", "r²SCAN+U relaxation in a fixed cell, 6 runs (spin-polarised, cell with vacuum): from 89 s (60 atoms, 6 k-points, 6 steps) to 6.6 min (150 atoms, 4 k-points, 7 steps) on 16 vCPUs (AMD EPYC), summing to 19 min.", "r²SCAN+U single point, 14 runs (spin-polarised): from 9 s (30 atoms, 40 k-points) to 7.6 min (150 atoms, 6 k-points, cell with vacuum) on 16 vCPUs (AMD EPYC), summing to 30 min.", "r²SCAN+U single point (150 atoms, 30 k-points, spin-polarised, cell with vacuum): 40 min on 32 vCPUs (Intel Xeon).", "r²SCAN+U single point with band energies, 5 runs (spin-polarised): from 10 s (30 atoms, 18 k-points, bands at 1 k-point) to 14 min (150 atoms, 6 k-points, bands at 14 k-points, cell with vacuum) on 16 vCPUs (AMD EPYC), summing to 27 min.", "HSE06 single point with band energies (30 atoms, 18 k-points, bands at 4 k-points, spin-polarised): 60 s on 16 vCPUs (AMD EPYC).", "HSE06 single point (60 atoms, 3 k-points, spin-polarised, cell with vacuum): 36 min on 16 vCPUs (AMD EPYC).", "HSE06 single point (90 atoms, 4 k-points, spin-polarised, cell with vacuum): 6.3 h on 32 vCPUs (Intel Xeon).", "HSE06 single point, unfinished (60 atoms, 6 k-points, spin-polarised, cell with vacuum): 10 h on 16 vCPUs (AMD EPYC).", "Together these used 417 vCPU-hours.", "These runs were for 3 cuts of its faces together."]}}